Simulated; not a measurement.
{"formula": "Cr(C3H6O)2(SCN)2", "space_group": "P-1", "property": "altermagnetism and spin splitting", "method": {"name": "r²SCAN+rVV10", "program": "dft", "known_error": "Its classing of a given order agreed with a second analysis for all 137 antiferromagnets in our tests, so it is as sure as the calculated order and structure."}, "notes": ["These values belong to the calculated collinear order, which may well not be the real one, and another order would have others.", "In the calculated order, spins are opposed in all of the Cr–Cr pairs at 5.67 Å and in none at 7.58 Å. The real crystal's pattern can be another.", "The remaining notes are on the crystal's structure and ground state.", "Without a U, the gap in r²SCAN+rVV10 of a compound with moments on an open d shell can be several times too narrow.", "r²SCAN+rVV10 can choose the wrong magnetic order, or give one to a crystal that really has none."], "values": {"is_altermagnet": false, "largest_spin_moment_within_a_sphere_μB": 2.91}, "structure": {"cell": {"a": 5.668, "b": 7.584, "c": 7.703, "alpha": 108.22, "beta": 99.58, "gamma": 99.09}, "sites": [["N", "2i", 0.2231, 0.8438, 0.8849], ["H", "2i", 0.0457, 0.7885, 0.5381], ["H", "2i", 0.1009, 0.5748, 0.3979], ["H", "2i", 0.1878, 0.3624, 0.6604], ["H", "2i", 0.3952, 0.6743, 0.1768], ["H", "2i", 0.463, 0.9256, 0.2437], ["H", "2i", 0.4827, 0.8093, 0.4163], ["Cr", "1a", 0, 0, 0], ["C", "2i", -0.0098, 0.3099, 0.6072], ["C", "2i", 0.1182, 0.7961, 0.2814], ["C", "2i", 0.3823, 0.8071, 0.2814], ["C", "2i", 0.3845, 0.7791, 0.8318], ["O", "2i", 0.0139, 0.1295, 0.8056], ["S", "2i", 0.3899, 0.3033, 0.2406]], "relaxed_in": "r²SCAN+rVV10", "starting_structure": "a measured one from the Crystallography Open Database"}, "ground_state": {"method": "r²SCAN+rVV10", "program": "dft", "energy_above_hull_meV_per_atom": 218, "magnetic_order": "antiferromagnetic"}, "notes_on_the_results": {"notes": ["It isn't an altermagnet, since a translation takes one spin's atoms to the other's, which makes the two spins' bands the same at every k-point. None of the orders that were searched is one.", "The remaining notes are on the crystal's structure and ground state.", "Its volume ends 6% smaller than in the measured structure from which it began. The calculation leaves out thermal and zero-point expansion."]}}